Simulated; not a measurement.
{"formula": "Hf2Sb3Te", "space_group": "Cm", "property": "Mössbauer parameters", "of": {"nucleus": "121Sb"}, "method": {"name": "r²SCAN+rVV10", "program": "dft", "known_error": "In our tests its isomer shifts missed 16 measured ones by 0.5 mm/s on average, and its quadrupole couplings missed 83 measured ones of various elements, three of them Sb's, by 10% in the median."}, "notes": ["The parameters are for atoms at rest. Velocities are for the γ ray of 37.13 keV. The coupling is eQVzz, for the ground level's tabulated quadrupole moment Q of −543 mb (Stone, IAEA, INDC(NDS)-0833, 2021). A site's number counts its element's sites in the structure's order.", "The isomer shift is against InSb, from the density at the nucleus by a straight line that is fitted to the measured shifts of 16 sites. In our tests that line put InSb itself at +0.47 mm/s, and not at zero. How well it ranks similar crystals hasn't been tested.", "Spin–orbit coupling is left out, which can move the gradients at and beside Hf, Sb and Te. In our tests it moved some heavy elements' by next to nothing, and Bi's in Bi₂Se₃ by over half.", "Where the asymmetry is near 1, the signs and Vzz's axis say little."], "values": {"sites": {"Sb1": {"isomer_shift_mm_per_s": -0.5, "quadrupole_coupling_mm_per_s": 12.54, "Vzz_1e21_V_per_m2": -28.6, "asymmetry": 0.67, "Vzz_axis": "at 80° to its shortest bond (to Sb)"}, "Sb2": {"isomer_shift_mm_per_s": -0.56, "quadrupole_coupling_mm_per_s": 12.88, "Vzz_1e21_V_per_m2": -29.4, "asymmetry": 0.66, "Vzz_axis": "at 78° to its shortest bond (to Sb)"}, "Sb3": {"isomer_shift_mm_per_s": 0.23, "quadrupole_coupling_mm_per_s": 6.43, "Vzz_1e21_V_per_m2": -14.7, "asymmetry": 0.85, "Vzz_axis": "at 51° to its shortest bond (to Hf)"}}, "mean_isomer_shift_mm_per_s": -0.28}, "structure": {"cell": {"a": 10.51, "b": 3.701, "c": 8.657, "beta": 118.96}, "sites": [["Hf", "2a", 0, 0, 0], ["Hf", "2a", 0.3092, 0, 0.3769], ["Sb", "2a", 0.0067, 0, 0.6582], ["Sb", "2a", 0.3009, 0, 0.7193], ["Sb", "2a", 0.7474, 0, 0.0729], ["Te", "2a", 0.5616, 0, 0.2995]], "relaxed_in": "r²SCAN+rVV10", "starting_structure": "a calculated one from the Materials Project"}, "ground_state": {"method": "r²SCAN+rVV10", "program": "dft", "energy_above_hull_meV_per_atom": 26, "magnetic_order": "none"}, "notes_on_the_results": {"notes": ["By Löwdin's projections, Sb1's valence shell holds 1.63 s and 3.38 p electrons, of which the p orbital along the axis of Vzz holds 1.31 electrons, and the two across it 1.03 each on average; Sb2's valence shell holds 1.64 s and 3.37 p electrons, of which the p orbital along the axis of Vzz holds 1.32 electrons, and the two across it 1.03 each on average; Sb3's valence shell holds 1.62 s and 3.57 p electrons, of which the p orbital along the axis of Vzz holds 1.27 electrons, and the two across it 1.15 each on average. These counts move charge from anions to cations, so they compare only between sites with like neighbours, and to about 0.03 electron. In our tests such counts followed large changes of a gradient, but not always those of about 10%. In a few test crystals an s electron was worth about −19 mm/s of shift, and a p electron +1."]}, "run_times": {"this_property": ["r²SCAN+rVV10 single point with electric field gradients, 2 runs (6 atoms): 35 s (1,470 k-points) and 60 s (2,916 k-points) on 16 vCPUs (AMD EPYC).", "r²SCAN+rVV10 single point (6 atoms, 640 k-points): 26 s on 16 vCPUs (AMD EPYC).", "Together these used 32 vCPU-minutes."]}}